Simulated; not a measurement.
{"formula": "InVTe2O8", "space_group": "P2_1/c", "property": "dielectric response", "method": {"name": "r²SCAN perturbation theory for the field, and r²SCAN+rVV10 finite displacements for the vibrations, at 0 K", "program": "dft", "known_error": "In our tests against measurements, in r²SCAN, electronic permittivities under 5, in transition metals' compounds, were typically 10% off (4 crystals), and static ones under 20 were 4% off (85, mostly measured at room temperature)."}, "notes": ["The indices and the reflectance, at normal incidence, hold well below the gap and above the vibrations, and the polarisability is by Clausius and Mossotti's relation. A single permittivity is a mean over directions, and the single index and the reflectance follow from the mean electronic permittivity. The principal indices are listed lowest first, and the birefringence is their spread.", "Tensors have x along a and y in the plane of a and b, and a Born tensor is that of the atom at its site's listed position, with a row for each direction of the field. An element's sites are numbered in the structure's order.", "The listed frequencies are harmonic, at Γ and transverse, with each degenerate set given once. Stability away from Γ wasn't calculated.", "The values leave out spin–orbit coupling.", "The remaining notes are on the crystal's structure and ground state.", "In our tests on thirteen oxides of pentavalent V, the gap in r²SCAN was from 13% narrower than the measured one to 30% wider, and more often wider."], "values": {"static_permittivity": 17.2, "electronic_permittivity": 4.47, "ionic_permittivity": 12.7, "refractive_index": 2.11, "principal_refractive_indices": [2.021, 2.102, 2.214], "birefringence": 0.193, "reflectance_below_the_gap": 0.128, "electronic_polarisability_Å3_per_formula_unit": 21.3, "static_permittivity_tensor": [[16.6, 0, 0.1], [0, 12.1, 0], [0.1, 0, 22.9]], "electronic_permittivity_tensor": [[4.64, 0, -0.24], [0, 4.09, 0], [-0.24, 0, 4.68]], "born_charges_e": [{"site": "In", "mean": 3.63, "tensor": [[3.33, 0.53, 0], [-0.41, 4.1, 0.2], [0.02, -0.08, 3.45]]}, {"site": "V", "mean": 4.11, "tensor": [[4.33, 0.04, -0.66], [-0.19, 3.86, 0.11], [-0.1, 0.44, 4.14]]}, {"site": "Te1", "mean": 4.4, "tensor": [[5.03, 0.23, 0.28], [-0.03, 2.6, 0.42], [0.14, 0.8, 5.56]]}, {"site": "Te2", "mean": 4.78, "tensor": [[4.63, 0.11, -0.93], [-0.2, 4.45, 1.24], [-1.26, 1.26, 5.28]]}, {"site": "O1", "mean": -2.12, "tensor": [[-2.26, 1.11, -0.06], [0.42, -1.54, -0.38], [-0.24, 0.1, -2.57]]}, {"site": "O2", "mean": -1.98, "tensor": [[-2.68, -1.14, -0.44], [-1.04, -2.13, -0.57], [-0.16, -0.34, -1.13]]}, {"site": "O3", "mean": -2.04, "tensor": [[-2.45, -0.44, -0.18], [-0.76, -2.04, -0.63], [0.17, -0.49, -1.65]]}, {"site": "O4", "mean": -2.41, "tensor": [[-1.64, -0.64, 0.59], [-0.54, -2.86, 1.67], [0.93, 2.12, -2.73]]}, {"site": "O5", "mean": -1.97, "tensor": [[-1.76, 0.2, -0.07], [0.54, -2.35, 0.49], [-0.26, 0.45, -1.81]]}, {"site": "O6", "mean": -2.16, "tensor": [[-1.86, -0.99, 1.12], [-0.44, -1.37, 0.9], [1.11, 1.62, -3.25]]}, {"site": "O7", "mean": -2.53, "tensor": [[-1.75, 0.71, 0.21], [0.52, -1.4, -0.91], [-0.37, 0.23, -4.43]]}, {"site": "O8", "mean": -1.71, "tensor": [[-2.93, 0.99, 0.13], [0.8, -1.32, -0.34], [0.01, -0.29, -0.87]]}], "infrared_active_frequencies_cm-1": [52, 67, 68, 69, 76, 89, 98, 108, 117, 120, 124, 136, 138, 144, 148, 149, 149, 164, 175, 184, 188, 205, 208, 218, 223, 225, 244, 248, 259, 277, 280, 286, 299, 307, 313, 332, 333, 335, 340, 394, 396, 402, 407, 409, 422, 423, 425, 435, 436, 500, 510, 521, 544, 577, 588, 610, 652, 677, 692, 724, 733, 767, 782, 799, 817, 855, 860, 964, 966], "permittivity_that_each_adds": [0.5, 2.16, 0.09, 0.0, 0.0, 0.9, 0.0, 0.21, 1.0, 0.34, 0.01, 0.01, 0.1, 0.44, 0.06, 0.06, 0.09, 0.71, 0.29, 0.45, 0.03, 0.68, 0.45, 0.13, 0.15, 0.13, 0.01, 0.02, 0.0, 0.03, 0.21, 0.0, 0.12, 0.03, 0.0, 0.04, 0.5, 0.04, 0.0, 0.29, 0.01, 0.37, 0.09, 0.07, 0.06, 0.07, 0.03, 0.01, 0.04, 0.19, 0.01, 0.09, 0.2, 0.26, 0.02, 0.03, 0.13, 0.25, 0.0, 0.03, 0.06, 0.07, 0.09, 0.02, 0.01, 0.09, 0.02, 0.05, 0.02], "other_optical_frequencies_cm-1": [40, 47, 73, 74, 78, 83, 88, 103, 105, 111, 119, 128, 128, 130, 143, 144, 151, 155, 160, 162, 166, 182, 202, 207, 208, 218, 218, 233, 234, 244, 249, 253, 265, 271, 275, 294, 304, 311, 324, 338, 367, 367, 390, 391, 404, 414, 417, 419, 434, 434, 481, 488, 504, 520, 527, 554, 589, 611, 649, 653, 685, 685, 727, 743, 764, 765, 783, 793, 875, 876, 959, 959], "highest_polar_longitudinal_frequency_cm-1": 992}, "structure": {"cell": {"a": 7.831, "b": 5.122, "c": 17.894, "beta": 112.01}, "sites": [["In", "4e", 0.0231, 0.2216, 0.1748], ["V", "4e", 0.2879, 0.2029, 0.4265], ["Te", "4e", 0.2049, 0.6505, 0.0669], ["Te", "4e", 0.3525, 0.7359, 0.2796], ["O", "4e", 0.0323, 0.1096, 0.5678], ["O", "4e", 0.0985, 0.1075, 0.904], ["O", "4e", 0.1173, 0.5639, 0.2516], ["O", "4e", 0.2426, 0.5687, 0.8597], ["O", "4e", 0.274, 0.0302, 0.2143], ["O", "4e", 0.3443, 0.0845, 0.5284], ["O", "4e", 0.3592, 0.5587, 0.176], ["O", "4e", 0.4524, 0.1257, 0.9169]], "relaxed_in": "r²SCAN+rVV10", "starting_structure": "a measured one from the Crystallography Open Database"}, "ground_state": {"method": "r²SCAN+rVV10", "program": "dft", "energy_above_hull_meV_per_atom": 0, "magnetic_order": "none"}, "notes_on_the_results": {"notes": ["Light that passes straight through the layers has indices of 2.021 and 2.200, which differ by 0.178.", "For a field straight across the layers the static permittivity is 17.5. Of the 12.7 that the ions add to the mean permittivity, 2.16 comes from the vibration at 67 cm⁻¹ (kinetic energy 58% Te, 23% O and 13% In). The lowest vibration that adds 0.1 or more is at 52 cm⁻¹ (66% Te and 30% O), and adds 0.50. The polar vibrations' mean frequency, weighted by what each adds and taken over inverse squares, is 109 cm⁻¹.", "The lowest optical vibration's kinetic energy is 44% Te, 26% O and 22% In, and the highest one's 76% O and 23% V.", "The structure's symmetry forbids piezoelectricity."]}, "run_times": {"this_property": ["r²SCAN+rVV10 finite-difference Γ-point phonons with their ground state (48 atoms, 18 k-points): 15 min on 16 vCPUs (Intel Xeon).", "r²SCAN DFPT permittivity and Born charges with their ground state (48 atoms, 18 k-points, further k-points of its own for the field's response): 5 s on one H100 GPU.", "Together these used 4.0 vCPU-hours and 5 s of an H100."]}}